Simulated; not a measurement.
{"formula": "Rb2KFeF6", "space_group": "Fm-3m", "property": "lattice thermal conductivity", "of": {"temperature_K": 300}, "method": {"name": "harmonic phonons by finite displacements in r²SCAN+U", "program": "Our DFT code for the forces and phonopy 4.13 for the interpolation, with our own scripts for the force constants and sums", "known_error": "In our tests of r²SCAN, 11 of 136 crystals with a measured structure had an imaginary mode, and in 7 crystals whose lowest mode was at 20i to 73i cm⁻¹, VASP's lay within 9 cm⁻¹ of it."}, "notes": ["The remaining notes are on the crystal's structure and ground state.", "In our tests on five chlorides and bromides, the gap in r²SCAN with a U was up to 1.5 eV too narrow. We have tested no fluoride, whose gap may be several eV too narrow.", "r²SCAN+U can choose the wrong magnetic order, or give one to a crystal that really has none."], "caution": "Some of these results are doubtful; see the notes after them.", "structure": {"cell": {"a": 8.872}, "sites": [["Rb", "8c", 0.25, 0.25, 0.25], ["K", "4a", 0, 0, 0], ["Fe", "4b", 0.5, 0.5, 0.5], ["F", "24e", 0.2814, 0, 0]], "relaxed_in": "r²SCAN+U (U = 2.5 eV on Fe)", "starting_structure": "a measured one from the Crystallography Open Database"}, "values": {"conductivity_W_per_m_K": null}, "ground_state": {"method": "r²SCAN+U", "program": "our DFT code", "energy_above_hull_meV_per_atom": 0, "magnetic_order": "ferromagnetic", "kind_of_order_is_decided_in_this_method": false}, "notes_on_the_results": {"notes": ["No conductivity was calculated, since the Boltzmann equation needs every phonon to be real.", "There are imaginary modes at 6 of the 6 wavevectors that were calculated. The lowest calculated mode is 56i cm⁻¹ at Γ. It has 100% of its kinetic energy on F. F moves furthest. So the crystal would distort at 0 K, unless zero-point motion prevents it. Heat can make such a structure stable, which harmonic phonons can't show.", "The remaining notes are on the crystal's structure and ground state.", "The magnetic order is undecided, since the lowest states are too close to rank with confidence.", "The gap depends on the order: in r²SCAN+U and on the same k-points, another state, with opposed spins and no net moment, has a gap that is 0.12 eV wider."]}, "run_times": {"this_property": ["Our DFT code, r²SCAN+U single point, 5 runs (10 atoms, 4×4×4 k-mesh, spin-polarised): 10 to 24 s each on 4 vCPUs (AMD EPYC), summing to 1.7 min.", "Our DFT code, r²SCAN+U single point, 20 runs (spin-polarised): from 13 s (20 atoms, 32 k-points) to 34 s (40 atoms, 16 k-points) on 16 vCPUs (AMD EPYC), summing to 8.0 min.", "Our DFT code, PBEsol+U single point, 2 runs (10 atoms, spin-polarised): 6 s (4×4×4 k-mesh) and 8 s (6×6×6 k-mesh) on 4 vCPUs (AMD EPYC).", "Our DFT code, PBEsol+U relaxation (10 atoms, 4×4×4 k-mesh, spin-polarised, 4 steps): 9 s on 4 vCPUs (AMD EPYC).", "Our DFT code, PBEsol+U single point with band energies, 3 runs (10 atoms, 6×6×6 k-mesh, spin-polarised): from 9 s (bands at 11 k-points) to 14 s (bands at 24 k-points) on 4 vCPUs, summing to 35 s.", "Our DFT code, PBEsol+U DFPT permittivity and Born charges with their ground state (10 atoms, 4×4×4 k-mesh, further k-points of its own for the field's response, spin-polarised): 28 s on 4 vCPUs (AMD EPYC).", "phonopy, phonon spectrum and thermal properties from given force constants (10 atoms): 2 s on 4 vCPUs (AMD EPYC).", "phonopy, phonon density of states from given force constants (10 atoms): 3 s on 4 vCPUs (AMD EPYC).", "Together these used 2.3 vCPU-hours."]}}